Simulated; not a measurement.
{"formula": "Cu2GaSe2S", "space_group": "Cc", "property": "surface energy and work function", "of": {"face": "(1 1 0)", "terminations": ["half a plane of Se, with Cu at 0.35 Å beneath it as cut", "half a plane of Se, with Cu at 0.66 Å beneath it as cut"]}, "method": {"name": "r²SCAN on a slab", "program": "dft", "known_error": "In our r²SCAN tests, work functions were 0.2 eV too low on average and up to 0.7 (37 faces of 16 crystals), and five elements' mean surface energies within 21% of measurement; compounds' are untested."}, "notes": ["The surface stress is rough: in our test on one face of a metal, it went from 0.8 to 1.9 N/m with the mesh and the thickness.", "The cut leaves half of one plane on each side, and a face that ends in a whole plane can have very different values.", "The cut breaks 8.0 Cu–Se (2.37 to 2.45 Å), 2.3 Cu–S (2.25 Å) and 1.1 Ga–Se (2.41 Å) bonds per nm², for the two new faces together.", "The slab's two sides differ, so its energy and stress are their means, and any pair of numbers is in the order of the terminations.", "The slab is bare and stoichiometric. A learned potential (PET-OMat) chose its cut and starting positions, from which r²SCAN relaxed it, with its middle held. A reconstruction may have been missed, and no other thickness was tried."], "caution": "Some of these results are doubtful; see the notes after them.", "values": {"mean_surface_energy_J_per_m2": 0.56, "work_function_eV": [5.45, 5.5], "mean_tensile_surface_stress_averaged_over_directions_N_per_m": 0.0, "outer_atoms_move_out_from_slab_middle_A": [{"Se": 0.06}, {"Se": -0.04}]}, "structure": {"cell": {"a": 6.703, "b": 11.556, "c": 6.662, "beta": 110.13}, "sites": [["Cu", "4a", 0, 0.0747, 0], ["Cu", "4a", 0.017, 0.2398, 0.5215], ["Ga", "4a", 0.0344, 0.4133, 0.0265], ["Se", "4a", 0.388, 0.0853, 0.1368], ["Se", "4a", 0.3929, 0.2557, 0.6416], ["S", "4a", 0.3959, 0.4179, 0.141]], "relaxed_in": "r²SCAN", "starting_structure": "a calculated one from the Open Quantum Materials Database", "slab": {"atoms": 48, "thickness_A": 11.1, "surface_cell": {"a": 6.68, "b": 13.32, "gamma": 99.9}}}, "ground_state": {"method": "r²SCAN", "program": "dft", "energy_above_hull_meV_per_atom": 0, "magnetic_order": "none"}, "notes_on_the_results": {"notes": ["Relaxing forms new Cu–Cu bonds of 2.45 Å.", "It moves Cu atoms by up to 1.6 Å, so the values are of a face that has rearranged, and may no longer end as it was cut.", "Another cut of this face gives 0.5 J/m², as the mean of its two sides."]}, "run_times": {"this_property": ["The learned potential PET-OMat, first guess at the structure, which DFT may not use (12 atoms): 12 s on 4 vCPUs (Intel Xeon).", "The learned potential PET-OMat, screening and relaxations of candidate slabs, 3 runs (at most 112 atoms): from 54 s (1 face) to 7.7 min (14 faces) on 16 vCPUs, summing to 9.8 min.", "r²SCAN relaxation in a fixed cell, 5 runs (cell with vacuum): from 78 s (24 atoms, 36 k-points, 5 steps) to 5.7 min (48 atoms, 18 k-points, 8 steps) on 16 vCPUs (Intel Xeon), summing to 13 min.", "r²SCAN single point, 9 runs: from 64 s (12 atoms, 891 k-points) to 8.3 min (48 atoms, 45 k-points, cell with vacuum) on 16 vCPUs (Intel Xeon), summing to 28 min.", "Together these used 13 vCPU-hours.", "These runs were for 5 cuts of its faces together."]}}